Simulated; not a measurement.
{"property": "hyperfine couplings of a paramagnetic defect, as ESR and ENDOR would see them", "host": "wurtzite AlN", "formula": "AlN", "defect": "Hf on a site of Al next to Zn on a site of Al", "symbol": "Hf_Al–Zn_Al", "charge": -1, "spin_S": "1/2", "method": "Every coupling is calculated by DFT, and not measured, in the plane-wave PAW program VASP 6.6.1 (a patched build), with the tensors as in Szász, Hornos, Marsman and Gali (Phys. Rev. B 88, 075202). Each is under its method's name: the screened hybrid HSE06; DD-PBE0, an unscreened hybrid with a share of 1/ε∞ = 0.236 of exact exchange (with ε∞ from r²SCAN in our DFT code); the meta-GGA r²SCAN; or the GGA PBEsol. With less exact exchange a trapped carrier tends to spread further. The cell has 160 sites, on r²SCAN's lattice from our DFT code, with the Γ point alone, a cutoff of 400 eV and the PAW files Al_GW, Hf_sv, N and Zn_GW. The starting structure and the spin came from an earlier search over sites, shapes and spins, in r²SCAN and HSE06 in our DFT code. HSE06 relaxed it at that spin, aiming at forces under 0.05 eV/Å. Each method was then made self-consistent at that one structure and spin, from HSE06's orbitals. To show the one k-point's error, which is probably smaller in the hybrids, PBEsol was also run on a 2×2×2 Monkhorst–Pack mesh. The contact term includes VASP's perturbative term for the core's polarisation at N, which VASP finds with a GGA's potential in every method. It leaves out the frozen core's polarisation at Al, Hf and Zn. No quadrupole coupling is given for Hf, as the field gradient there depends too much on the PAW file or on spin–orbit coupling. The calculation is scalar-relativistic, with no spin–orbit coupling, and so has no g shift and no orbital term. It has no vibrations either. Nuclear spins, moments and abundances are from EasySpin's table, after Stone (IAEA INDC(NDS)-0658 and 0650). For Zn the quadrupole moment is from Stone's later table (INDC(NDS)-0833).", "lab_check": "Couplings of a host's own d metal, or of a guest like it, with spin in its d shell are hardly checked, and may be as poor as those of other transition metals. For transition-metal guests' own nuclei, the method missed its check against 28 measured couplings: HSE06's median error in a coupling's size was 39%, with 8 within 30%. DD-PBE0's was 39%, r²SCAN's 51% and PBEsol's 48%. Even the 16 d³ and d⁵ ions of V to Fe, which have little orbital moment, were all too small in size in HSE06, by 30 to 57%. The 5 d⁷ and d⁸ ions of Co, Ni and Cu, whose orbital term is left out, were all too large, by 15 to 216%. For nuclei other than transition-metal guests' own, the method passed its check against 73 measured couplings of 45 centres: HSE06's median error in a coupling's size was 7%, with 65 within 30%. DD-PBE0's was 7%, r²SCAN's 10% and PBEsol's 19%. HSE06's median error in 16 measured quadrupole couplings' sizes was 8%, and 58 of 71 centres had the point group of their source's model. Signs weren't checked, and many of the measured values were read from abstracts or from others' tables. Another 8 measured centres have no finished calculation.", "known_error": "In tests in HSE06 on a few centres, the largest coupling of the atom with the most spin changed by up to 7% in a cell twice as large (5 centres, in SiC, AlN, Si₃N₄ and HfO₂), by up to 3% with a higher cutoff and finer grids (9 centres), and by under 1% when relaxed further (10). In the first two of those tests, weaker couplings changed by up to 11% and 6%. All of those were at the Γ point. For five more centres in smaller cells of InGaZnO₄, In₂O₃ and ZnO, three of them at a mean-value point, the higher cutoff and finer grids changed none by over 4%. In narrower gaps the spin reaches further, and the errors are larger: for Se⁺ in Si, in PBEsol, 512 sites on a mesh changed the nearest Si's coupling by about 20%, and a weaker one by over a factor of two. Each PAW file was tested on a few small radicals or free ions, against all-electron X2C in PySCF in the same functional, with the coupling's operator by our own code. Each isotope below has VASP's error in a for the worst test with s-like spin, and for the worst with pure p or d spin, whose a comes from polarisation alone, where there was such a test. Those errors are percentages of the all-electron HSE06 value, and a positive one lies on the side away from zero. With p or d spin, much of r²SCAN's and PBEsol's difference from HSE06 in a is this error in the core's treatment, so b and the atoms' spins compare the functionals more fairly. The field gradients weren't tested in that way. Quadrupole couplings of B, Zn, Ga, Ge and In may be somewhat off. Searching 61 defects again, with three times the random moves, found a lower state at 7 of their 183 stable charges (4%).", "definitions": "Couplings are for H = S·A·I, with the state's whole spin S, and include the sign of the isotope's magnetic moment. The isotropic part a is the contact term. The axial part b is half of the dipolar principal value of largest size, so an axial tensor has a + 2b along its axis and a − b across it. At g = 2, 28.0 MHz splits a line by 1 mT. Vzz is the electric field gradient's principal value of largest size, and η is |Vxx − Vyy|/|Vzz|. In the methods other than HSE06, b and Vzz are from the principal values whose axes lie nearest to HSE06's. An atom's spin is the net spin, in electrons, of all the space that is nearer to it than to any other atom, so a vacancy's is shared among its neighbours. The parts by angular momentum are those within its PAW sphere, which misses much of a diffuse orbital and can take in some of a neighbour's. Places are in Å from the defect's middle. They and the axes are in the Cartesian frame of the primitive cell below. A small v is a vacancy.", "notes": ["Spin lies in the d shell of Hf. Except in high-spin d⁵ and octahedral d³, the missing orbital term can change its couplings by up to a factor of three, or even their sign.", "The quadrupole coupling of Al may be somewhat too small, through its PAW file."], "structure_in_HSE06": {"in_words": "One Hf lies on a 4-fold site of Al, with 5 N at 2.04 to 2.90 Å. One Zn lies on a 4-fold site of Al, with 4 N at 2.00 to 2.05 Å. Those two atoms are 3.05 Å apart.", "atoms_as_element_x_y_z_spin": ["Hf -0.85 -0.49 1.17 0.33", "Zn 0.85 0.49 -1.17 0.00", "N 2.47 -0.49 -1.81 0.00", "N 0.81 2.39 -1.81 0.00", "N -2.45 0.62 0.60 0.03", "N -0.70 -2.44 0.60 0.03", "N -0.86 -0.50 -1.73 0.00", "N 0.92 0.53 0.88 0.03", "N -0.72 -0.42 3.30 0.05"]}, "spin_on_all_atoms_by_element": {"HSE06": {"Al": 0.35, "Hf": 0.33, "N": 0.32, "Zn": 0.0}, "DD-PBE0": {"Al": 0.36, "Hf": 0.32, "N": 0.32, "Zn": 0.0}, "r²SCAN": {"Al": 0.35, "Hf": 0.31, "N": 0.33, "Zn": 0.0}, "PBEsol": {"Al": 0.38, "Hf": 0.26, "N": 0.35, "Zn": 0.0}, "PBEsol on the mesh": {"Al": 0.37, "Hf": 0.3, "N": 0.32, "Zn": 0.0}}, "isotopes": {"¹⁷⁷Hf": {"I": "7/2", "γ/2π_MHz/T": 1.728, "Q_barn": 3.37, "natural_abundance_percent": 18.6, "tests_on_radicals": {"with pure d spin": "none", "with s-like spin": {"all_electron_a_in_HSE06_MHz": 511, "VASP's_error_percent": {"HSE06": 10, "r²SCAN": 10, "PBEsol": 12}}, "VASP's_error_in_b_in_HSE06_percent": -7}}, "⁶⁷Zn": {"I": "5/2", "γ/2π_MHz/T": 2.669, "Q_barn": 0.122, "natural_abundance_percent": 4.1, "tests_on_radicals": {"with s-like spin": {"all_electron_a_in_HSE06_MHz": 577, "VASP's_error_percent": {"HSE06": -2, "r²SCAN": -1, "PBEsol": 0}}, "VASP's_error_in_b_in_HSE06_percent": 3}}, "²⁷Al": {"I": "5/2", "γ/2π_MHz/T": 11.103, "Q_barn": 0.1466, "natural_abundance_percent": 100.0, "tests_on_radicals": {"with s-like spin": {"all_electron_a_in_HSE06_MHz": 640, "VASP's_error_percent": {"HSE06": -1, "r²SCAN": -5, "PBEsol": 0}}, "with pure p spin": {"all_electron_a_in_HSE06_MHz": -118, "VASP's_error_percent": {"HSE06": 4, "r²SCAN": 11, "PBEsol": -4}}, "VASP's_error_in_b_in_HSE06_percent": 0}}, "¹⁴N": {"I": "1", "γ/2π_MHz/T": 3.078, "Q_barn": 0.02044, "natural_abundance_percent": 99.632, "tests_on_radicals": {"with s-like spin": {"all_electron_a_in_HSE06_MHz": 127, "VASP's_error_percent": {"HSE06": 2, "r²SCAN": 13, "PBEsol": 5}}, "with pure p spin": {"all_electron_a_in_HSE06_MHz": 26.2, "VASP's_error_percent": {"HSE06": 6, "r²SCAN": 67, "PBEsol": 22}}, "VASP's_error_in_b_in_HSE06_percent": 3}}}, "about_the_shells": "No symmetry was imposed on the runs. The approximate point group has those of the crystal's operations that keep the nearby atoms within 0.07 Å (0.2 Å in a flexible network, if its bonds match), and the main spins and their couplings within 15%, in HSE06 or on a mesh if one was run. Spins and tensors are averaged over it, since the supercell and its k-point often have less symmetry than the defect. Where they split like nuclei by more than that, the group found is too low. A shell is the nuclei of one element that lie about as far from the defect's middle and whose principal values match within about 5% of the largest, by symmetry or by chance. Its values are their mean, and its place, neighbours and axis are those of one of them. Only the defect's own atoms, those with the most spin and the most strongly coupled are given, and none that lies nearly as close to the defect's image in the next cell. The values are for one frozen structure, whose spin can be gathered on fewer atoms than ESR finds. A real centre that hops or tunnels between like distortions shows their average, and one on another of the host's sites may differ.", "approximate_point_group": "Cs", "shells": [{"nucleus": "¹⁷⁷Hf", "count": 1, "role": "the defect's own and the one with the most spin in HSE06", "place_Å": "-0.85 -0.49 1.17", "neighbours": "5 N at 2.04 to 2.90 Å", "spin_on_each_atom": {"HSE06": 0.326, "DD-PBE0": 0.324, "r²SCAN": 0.313, "PBEsol": 0.263, "PBEsol on the mesh": 0.305}, "spin_in_its_sphere_in_HSE06": {"s": 0.004, "p": 0.014, "d": 0.196}, "isotropic_a_MHz": {"HSE06": 92.3, "DD-PBE0": 92.2, "r²SCAN": 98.1, "PBEsol": 94.3, "PBEsol on the mesh": 82.1}, "axial_b_MHz": {"HSE06": 23.7, "DD-PBE0": 23.9, "r²SCAN": 22.8, "PBEsol": 19.2, "PBEsol on the mesh": 22.3}, "principal_values_in_HSE06_MHz": [140, 70.9, 66.3], "axis_of_b_in_HSE06": "0.85 0.49 -0.21"}, {"nucleus": "⁶⁷Zn", "count": 1, "role": "the defect's own", "place_Å": "0.85 0.49 -1.17", "from_the_nearest_atom_with_the_most_spin_Å": 3.05, "neighbours": "4 N at 2.00 to 2.05 Å", "spin_on_each_atom": {"HSE06": 0.0, "DD-PBE0": 0.0, "r²SCAN": 0.0, "PBEsol": 0.002, "PBEsol on the mesh": 0.002}, "isotropic_a_MHz": {"PBEsol": -1.52, "PBEsol on the mesh": 1.81}, "axial_b_MHz": {"HSE06": 0.07, "DD-PBE0": 0.07, "r²SCAN": 0.06, "PBEsol": 0.1, "PBEsol on the mesh": 0.12}, "principal_values_in_HSE06_MHz": [-0.26, -0.23, -0.03], "axis_of_b_in_HSE06": "0.10 0.06 0.99", "quadrupole_coupling_eQVzz/h_MHz": {"HSE06": -6.52, "DD-PBE0": -6.54, "r²SCAN": -6.62, "PBEsol": -6.67, "PBEsol on the mesh": -6.54}, "η_in_HSE06": 1.0}, {"nucleus": "²⁷Al", "count": 1, "place_Å": "0.84 0.49 3.79", "from_the_nearest_atom_with_the_most_spin_Å": 3.26, "neighbours": "4 N at 1.87 to 1.91 Å", "spin_on_each_atom": {"HSE06": 0.011, "DD-PBE0": 0.011, "r²SCAN": 0.011, "PBEsol": 0.013, "PBEsol on the mesh": 0.012}, "spin_in_its_sphere_in_HSE06": {"s": 0.004, "p": 0.004, "d": 0.001}, "isotropic_a_MHz": {"HSE06": 36.3, "DD-PBE0": 36.5, "r²SCAN": 37.8, "PBEsol": 44.0, "PBEsol on the mesh": 36.6}, "axial_b_MHz": {"HSE06": 1.84, "DD-PBE0": 1.85, "r²SCAN": 1.82, "PBEsol": 1.54, "PBEsol on the mesh": 1.92}, "principal_values_in_HSE06_MHz": [40.0, 34.4, 34.4], "axis_of_b_in_HSE06": "0.86 0.50 0.07", "quadrupole_coupling_eQVzz/h_MHz": {"HSE06": 3.46, "DD-PBE0": 3.45, "r²SCAN": 3.34, "PBEsol": 3.17, "PBEsol on the mesh": 3.28}, "η_in_HSE06": 0.3}, {"nucleus": "¹⁴N", "count": 1, "place_Å": "-3.89 -2.25 0.67", "from_the_nearest_atom_with_the_most_spin_Å": 3.55, "neighbours": "4 Al at 1.87 to 1.90 Å", "spin_on_each_atom": {"HSE06": 0.045, "DD-PBE0": 0.045, "r²SCAN": 0.048, "PBEsol": 0.04, "PBEsol on the mesh": 0.042}, "spin_in_its_sphere_in_HSE06": {"s": 0.008, "p": 0.018}, "isotropic_a_MHz": {"HSE06": 24.4, "DD-PBE0": 24.6, "r²SCAN": 27.5, "PBEsol": 26.7, "PBEsol on the mesh": 20.9}, "core's_part_of_a_in_HSE06_MHz": -0.95, "axial_b_MHz": {"HSE06": 1.51, "DD-PBE0": 1.52, "r²SCAN": 1.64, "PBEsol": 1.16, "PBEsol on the mesh": 1.4}, "principal_values_in_HSE06_MHz": [27.5, 23.0, 22.9], "axis_of_b_in_HSE06": "0.78 0.45 0.44", "quadrupole_coupling_eQVzz/h_MHz": {"HSE06": 0.11, "DD-PBE0": 0.11, "r²SCAN": 0.11, "PBEsol": 0.05, "PBEsol on the mesh": 0.09}, "η_in_HSE06": 0.8}, {"nucleus": "²⁷Al", "count": 2, "place_Å": "-2.32 -3.08 1.33", "from_the_nearest_atom_with_the_most_spin_Å": 2.99, "neighbours": "4 N at 1.89 to 1.93 Å", "spin_on_each_atom": {"HSE06": 0.12, "DD-PBE0": 0.121, "r²SCAN": 0.119, "PBEsol": 0.102, "PBEsol on the mesh": 0.113}, "spin_in_its_sphere_in_HSE06": {"s": 0.002, "p": 0.014, "d": 0.013}, "isotropic_a_MHz": {"HSE06": 10.3, "DD-PBE0": 11.1, "r²SCAN": 12.7, "PBEsol": 22.3, "PBEsol on the mesh": 18.9}, "axial_b_MHz": {"HSE06": 7.8, "DD-PBE0": 7.83, "r²SCAN": 7.81, "PBEsol": 6.67, "PBEsol on the mesh": 7.77}, "principal_values_in_HSE06_MHz": [25.9, 2.57, 2.53], "axis_of_b_in_HSE06": "0.12 0.96 0.26", "quadrupole_coupling_eQVzz/h_MHz": {"HSE06": -1.42, "DD-PBE0": -1.42, "r²SCAN": -1.35, "PBEsol": -1.4, "PBEsol on the mesh": -1.35}, "η_in_HSE06": 0.27}, {"nucleus": "²⁷Al", "count": 1, "caution": "Some of these results are doubtful; see the notes after them.", "place_Å": "-5.42 -3.13 1.30", "from_the_nearest_atom_with_the_most_spin_Å": 5.28, "neighbours": "4 N at 1.87 to 1.90 Å", "spin_on_each_atom": {"HSE06": 0.008, "DD-PBE0": 0.008, "r²SCAN": 0.009, "PBEsol": 0.009, "PBEsol on the mesh": 0.008}, "spin_in_its_sphere_in_HSE06": {"s": 0.002, "p": 0.002, "d": 0.001}, "isotropic_a_MHz": {"HSE06": 20.0, "DD-PBE0": 20.2, "r²SCAN": 22.2, "PBEsol": 26.7, "PBEsol on the mesh": 16.3}, "axial_b_MHz": {"HSE06": 0.91, "DD-PBE0": 0.92, "r²SCAN": 0.99, "PBEsol": 0.75, "PBEsol on the mesh": 0.84}, "principal_values_in_HSE06_MHz": [21.8, 19.3, 18.9], "axis_of_b_in_HSE06": "-0.50 -0.29 0.82", "quadrupole_coupling_eQVzz/h_MHz": {"HSE06": 2.01, "DD-PBE0": 2.01, "r²SCAN": 1.96, "PBEsol": 1.86, "PBEsol on the mesh": 1.88}, "η_in_HSE06": 0.28, "notes_on_the_results": {"caution": ["Between the one k-point and the mesh, PBEsol differs by over a third in this shell's largest hyperfine coupling, so every method is rough there."]}}, {"nucleus": "¹⁴N", "count": 2, "place_Å": "-2.30 -3.14 3.23", "from_the_nearest_atom_with_the_most_spin_Å": 3.66, "neighbours": "4 Al at 1.87 to 1.90 Å", "spin_on_each_atom": {"HSE06": 0.036, "DD-PBE0": 0.037, "r²SCAN": 0.037, "PBEsol": 0.033, "PBEsol on the mesh": 0.035}, "spin_in_its_sphere_in_HSE06": {"s": 0.004, "p": 0.011}, "isotropic_a_MHz": {"PBEsol": 17.0, "PBEsol on the mesh": 12.3}, "core's_part_of_a_in_HSE06_MHz": -0.58, "axial_b_MHz": {"HSE06": 1.0, "DD-PBE0": 1.01, "r²SCAN": 1.09, "PBEsol": 0.81, "PBEsol on the mesh": 0.9}, "principal_values_in_HSE06_MHz": [16.0, 13.0, 12.9], "axis_of_b_in_HSE06": "-0.12 -0.66 0.74", "quadrupole_coupling_eQVzz/h_MHz": {"HSE06": -0.12, "DD-PBE0": -0.12, "r²SCAN": -0.12, "PBEsol": -0.09, "PBEsol on the mesh": -0.1}, "η_in_HSE06": 0.99}, {"nucleus": "¹⁴N", "count": 1, "caution": "Some of these results are doubtful; see the notes after them.", "place_Å": "-0.72 -0.42 3.30", "from_the_nearest_atom_with_the_most_spin_Å": 2.13, "neighbours": "3 Al at 1.87 to 1.89 Å and 1 Hf at 2.13 Å", "spin_on_each_atom": {"HSE06": 0.052, "DD-PBE0": 0.052, "r²SCAN": 0.051, "PBEsol": 0.046, "PBEsol on the mesh": 0.052}, "spin_in_its_sphere_in_HSE06": {"s": 0.002, "p": 0.009}, "isotropic_a_MHz": {"HSE06": 5.81, "DD-PBE0": 5.89, "r²SCAN": 8.09, "PBEsol": 9.07, "PBEsol on the mesh": 4.18}, "core's_part_of_a_in_HSE06_MHz": -0.63, "axial_b_MHz": {"HSE06": 1.3, "DD-PBE0": 1.3, "r²SCAN": 1.33, "PBEsol": 1.04, "PBEsol on the mesh": 1.28}, "principal_values_in_HSE06_MHz": [8.41, 4.6, 4.42], "axis_of_b_in_HSE06": "0.84 0.49 0.22", "quadrupole_coupling_eQVzz/h_MHz": {"HSE06": 0.59, "DD-PBE0": 0.59, "r²SCAN": 0.57, "PBEsol": 0.52, "PBEsol on the mesh": 0.56}, "η_in_HSE06": 0.6, "notes_on_the_results": {"caution": ["Between the one k-point and the mesh, PBEsol differs by over a third in this shell's largest hyperfine coupling, so every method is rough there."]}}], "agreement_between_methods": {"about": "Each is against HSE06. The overlap is 1 − Σ|s − s′|/Σ(|s| + |s′|) over all atoms, and is 1 where their spins are the same. The counts and the mean are over the shells above that have a principal value of 5 MHz or more in HSE06, and the mean is of the changes' sizes, in the principal value whose axis lies nearest to that of HSE06's largest. DD-PBE0 has nearly HSE06's share of exact exchange in this host, so their agreement is little test.", "DD-PBE0": {"overlap_of_the_atoms'_spins": 1.0, "shells_with_the_same_sign_of_a": "7 of 7", "same_strongest_shell": true, "mean_change_in_the_largest_principal_value_percent": 1}, "r²SCAN": {"overlap_of_the_atoms'_spins": 0.98, "shells_with_the_same_sign_of_a": "7 of 7", "same_strongest_shell": true, "mean_change_in_the_largest_principal_value_percent": 11}, "PBEsol": {"overlap_of_the_atoms'_spins": 0.87, "shells_with_the_same_sign_of_a": "7 of 7", "same_strongest_shell": true, "mean_change_in_the_largest_principal_value_percent": 21}}, "host_crystal": {"space_group": "P6_3mc", "primitive_cell_Å": ["3.1071 0.0000 0.0000", "-1.5536 2.6908 0.0000", "0.0000 0.0000 4.9789"], "supercell_matrix": [[-4, 0, 0], [1, -2, 2], [2, 5, 0]], "nearest_image_Å": 12.4}, "run_times": ["a rough start in PBEsol or PBEsol+U, an HSE06 relaxation, and the couplings in HSE06 and then in the three other methods, and in PBEsol on a mesh, in VASP (160 atoms): 3,685 s on 16 vCPUs (AMD EPYC)."]}